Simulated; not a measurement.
{"reaction": "In(vinyl)3 → In(vinyl)2 + vinyl", "what": "Loss of vinyl from trivinylindium as a radical, in the gas", "ligands": {"vinyl": "vinyl"}, "about": "Each species is calculated as one uncharged molecule in vacuum, in its lowest form found, whatever its form in a real solid, liquid or vapour. Molecules are chosen to fill series, and some have never been made.", "series": ["Loss of vinyl from M(vinyl)3 as a radical, in the gas", "Loss of X from InX3 as a radical, in the gas", "Loss of vinyl from In(vinyl)Z2 as a radical, in the gas"], "method": {"program": "The DFT code, in Gaussian basis sets, with all electrons and scalar relativity (X2C).", "structures": "Shapes, conformers and spins were searched with the learned potential OrbMol-v2. The lowest few of each spin were then relaxed in PBE0-D3(BJ), which also gave the harmonic vibrations. That used x2c-TZVPPall on C and H, and the energies' basis on other atoms.", "energies": "Single points on those structures, each with a search for lower electronic states, in x2c-TZVPPall (quadruple zeta from K on) with added diffuse functions, and with no counterpoise correction. Open shells are unrestricted, and so is a singlet where that lowers it. Each species has the spin that is lowest in ωB97M-V, which is the main method. ωB97M(2) is a double hybrid.", "CCSD(T)": "On restricted Hartree–Fock orbitals, in x2c-TZVPPall, plus MP2's change on going to x2c-QZVPPall with added diffuse functions. Hf to Hg instead have cc-pwCVTZ-PP and cc-pwCVQZ-PP, with core potentials. The valence is correlated, with any shells just under it, and the rest is frozen. It isn't extrapolated to a complete basis.", "thermal_terms": "An ideal gas at 1 bar, of rigid rotors with PBE0-D3(BJ)'s unscaled harmonic vibrations. The entropy of modes under about 100 cm⁻¹ is damped by Grimme's formula. Only one conformer counts, so entropies and free energies of floppy molecules are rough. All the methods share these terms, and the spin–orbit shift.", "charges_and_bond_orders": "Intrinsic charges and spin populations come from the DFT code's own form of intrinsic atomic orbitals, and bond orders are Wiberg–Mayer indices in similar orbitals.", "spin_orbit_coupling": "Its shift is that of self-consistent two-component PBE0, in a triple-zeta basis with spin–orbit core potentials on heavy atoms. A light degenerate radical has its first-order lowering instead, and a free F, Cl or Br atom has its hydride's shift plus that lowering (an atom's from the DFT code's built-in PBE atom)."}, "check_against_measurements": "This reaction counts as unchecked, as the check had too few cases like it. On 36 measured main-group bond enthalpies (nearly all to H, halogens or alkyls, and none of them to Ga or In), ωB97M-V is off by a mean of 10 kJ/mol (3.1%), and passes the marks that were set beforehand.", "check_of_the_search": "Of 139 random reactions that were searched again, with 2.5 times the effort and other random starts, 0 of 263 species and 2 of 32 saddles came out over 4 kJ/mol lower. The largest fall in a barrier was 41 kJ/mol (13%). The reaction enthalpies moved by a mean of 0.1 kJ/mol (0.04%). That leaves out 1 whose repeat hadn't ended.", "products_less_reactants": {"enthalpy_at_298_K_kJ_per_mol": {"ωB97M-V": 306.7, "PBE0-D3(BJ)": 291.2, "r²SCAN-D4": 272.2, "ωB97M(2)": 309.3, "CCSD(T)": 304.7}, "agreement": "The 5 values agree on its sign. They span 37 kJ/mol, or 12% of ωB97M-V's.", "its_parts_kJ_per_mol": {"ωB97M-V electronic energy": 319.9, "spin–orbit shift": 0.0, "PBE0-D3(BJ) zero-point energy": -15.0, "heating to 298 K": 1.8}, "PBE0-D3(BJ)_entropy_at_298_K_J_per_mol_K": 184, "ωB97M-V_Gibbs_energy_at_1_bar_kJ_per_mol": {"298 K": 252, "500 K": 212, "700 K": 173}, "D3(BJ)_dispersion's_part_of_PBE0's_value_kJ_per_mol": 6.1}, "the_broken_bond_in_PBE0-D3(BJ)": {"ligand": "vinyl", "distances_Å": {"In–C": 2.14}, "bond_order": 0.85, "relaxed_force_constant_N_per_m": 202, "ligand's_intrinsic_charge_e": -0.3, "ligand's_Bader_charge_e": -0.43, "electronic_energy_to_part_the_unrelaxed_fragments_kJ_per_mol": 327, "their_relaxation_afterwards_kJ_per_mol": {"the rest": -2, "the ligand": -21}}, "ceilings_on_the_rate": {"method": "A rough ceiling, as no path was searched: the equilibrium constant, times the rate at which the two products would rejoin if every collision of hard spheres 5 Å across did so, and at most kT/h. A barrier to rejoining, a change of spin or the need to line up makes the real rate lower, perhaps by powers of ten. It's the forward rate alone, in the high-pressure limit, so a small molecule at a reactor's pressure can be far slower, and a surface far faster. The rates aren't checked against measurements, and an error of 10 kJ/mol changes one 8-fold at 300 °C. The methods share their entropies, whose error can be tenfold too, and isn't in the spread.", "200 °C": {"log10_of_the_rate_per_s": {"ωB97M-V": -14.1, "PBE0-D3(BJ)": -12.4, "r²SCAN-D4": -10.3, "ωB97M(2)": -14.4, "CCSD(T)": -13.9}, "spread_across_methods_in_powers_of_ten": 4.1, "in_ωB97M-V": {"set_by": "the products' parting", "ΔH_kJ_per_mol": 306, "log10_of_the_prefactor_of_exp(−ΔH/RT)_per_s": 19.6}}, "300 °C": {"log10_of_the_rate_per_s": {"ωB97M-V": -8.2, "PBE0-D3(BJ)": -6.8, "r²SCAN-D4": -5.0, "ωB97M(2)": -8.4, "CCSD(T)": -8.0}, "spread_across_methods_in_powers_of_ten": 3.4, "in_ωB97M-V": {"set_by": "the products' parting", "ΔH_kJ_per_mol": 305, "log10_of_the_prefactor_of_exp(−ΔH/RT)_per_s": 19.6}}, "400 °C": {"log10_of_the_rate_per_s": {"ωB97M-V": -4.0, "PBE0-D3(BJ)": -2.8, "r²SCAN-D4": -1.3, "ωB97M(2)": -4.2, "CCSD(T)": -3.8}, "spread_across_methods_in_powers_of_ten": 2.9, "in_ωB97M-V": {"set_by": "the products' parting", "ΔH_kJ_per_mol": 304, "log10_of_the_prefactor_of_exp(−ΔH/RT)_per_s": 19.6}}}, "species": [{"species": "In(vinyl)3", "name": "trivinylindium", "formula": "C6H9In", "spin": "singlet", "starts_relaxed": {"by the learned potential": 48, "by DFT, until clearly higher": 2}, "in_PBE0-D3(BJ)": {"bonds_to_the_centre": [{"ligand": "vinyl", "count": 3, "distances_Å": {"In–C": 2.139}, "bond_order": 0.85, "relaxed_force_constant_N_per_m": 203, "ligand's_intrinsic_charge_e": -0.3}], "angles_degrees": {"C–In–C": [120]}, "centre's_charge_e": {"intrinsic": 0.91, "Bader": 1.28}, "dipole_moment_D": 0.0, "highest_filled_level_eV": -7.31, "orbital_gap_eV": 5.69, "zero_point_energy_kJ_per_mol": 326.1, "entropy_at_298_K_J_per_mol_K": 418, "strongest_harmonic_infrared_bands_[cm⁻¹,km/mol]": [[460, 79], [521, 118], [1002, 129], [3103, 98], [3184, 59]], "atoms_Å": "In 0.000 0.000 0.000; C -0.243 2.775 1.268; C 0.427 2.065 0.361; H -0.032 3.826 1.458; H -1.039 2.346 1.871; H 1.208 2.582 -0.194; C -1.849 -2.263 0.902; C -1.558 -0.977 1.094; H -1.315 -2.879 0.183; H -2.637 -2.771 1.454; H -2.147 -0.440 1.835; C 2.110 -0.519 -2.154; C 1.131 -1.090 -1.453; H 2.384 0.524 -2.026; H 2.691 -1.065 -2.896; H 0.928 -2.141 -1.651"}}, {"species": "In(vinyl)2", "name": "divinylindium", "formula": "C4H6In", "spin": "doublet", "⟨S²⟩_in_ωB97M-V": 0.754, "starts_relaxed": {"by the learned potential": 32, "by DFT, until clearly higher": 3}, "in_PBE0-D3(BJ)": {"bonds_to_the_centre": [{"ligand": "vinyl", "count": 2, "distances_Å": {"In–C": 2.177}, "bond_order": 0.86, "relaxed_force_constant_N_per_m": 167, "ligand's_intrinsic_charge_e": -0.29}], "angles_degrees": {"C–In–C": [114]}, "centre's_charge_e": {"intrinsic": 0.57, "Bader": 0.81}, "centre's_intrinsic_spin_population": 0.74, "dipole_moment_D": 0.19, "highest_filled_level_eV": -5.18, "orbital_gap_eV": 2.73, "zero_point_energy_kJ_per_mol": 215.0, "entropy_at_298_K_J_per_mol_K": 369, "strongest_harmonic_infrared_bands_[cm⁻¹,km/mol]": [[477, 50], [989, 58], [1235, 54], [3095, 53], [3176, 39]], "atoms_Å": "In 0.000 0.000 0.000; C 3.029 0.358 -0.282; C 1.914 1.036 -0.017; H 3.032 -0.716 -0.447; H 4.002 0.844 -0.353; H 1.980 2.112 0.126; C 1.135 -2.528 1.307; C 0.144 -2.108 0.524; H 1.216 -3.562 1.638; H 1.918 -1.863 1.663; H -0.613 -2.824 0.212"}}, {"species": "vinyl", "name": "vinyl radical", "formula": "C2H3", "smiles": "[CH]=C", "spin": "doublet", "⟨S²⟩_in_ωB97M-V": 0.762}], "run_times": ["search over shapes, conformers and spins, with the learned potential OrbMol-v2, 3 runs (5 to 16 atoms): 14 to 150 s each on 4 vCPUs (AMD EPYC).", "PBE0-D3(BJ) relaxations and vibrations, in the DFT code (16 atoms): 232 s on 8 vCPUs (AMD EPYC).", "single points in four functionals, with PBE0's charges and bond orders, in the DFT code (16 atoms): 121 s on 8 vCPUs (AMD EPYC).", "PBE0-D3(BJ) relaxations and vibrations, in the DFT code, 2 runs (5 to 11 atoms): 19 to 353 s each on 4 vCPUs (AMD EPYC).", "single points in four functionals, with PBE0's charges and bond orders, in the DFT code, 2 runs (5 to 11 atoms): 16 to 118 s each on 4 vCPUs (AMD EPYC).", "PBE0 single points without and with spin–orbit coupling, in the DFT code, 3 runs (5 to 16 atoms): 5 to 47 s each on 4 vCPUs (AMD EPYC).", "CCSD(T) in a triple-zeta basis, and MP2 in a quadruple-zeta one, in the DFT code, 2 runs (11 to 16 atoms): 202 to 231 s each on 16 vCPUs (AMD EPYC).", "CCSD(T) in a triple-zeta basis, and MP2 in a quadruple-zeta one, in the DFT code (5 atoms): 8 s on 4 vCPUs (AMD EPYC).", "PBE0-D3(BJ) single points of the two unrelaxed fragments, in the DFT code (11 atoms): 8 s on 4 vCPUs (AMD EPYC)."]}